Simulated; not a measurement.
{"formula": "Pb3GeBr8", "space_group": "R-3m", "property": "relaxed structure and formation energy", "method": {"name": "r²SCAN+rVV10", "program": "dft", "known_error": "On layered crystals in our tests, it missed measured formation enthalpies by 0.08 eV per atom and volumes by 1.9% on average. Its competing phases and elements may have used any of our builds. Put on one zero, their energies agreed within 0.13 meV per atom in nine of ten, but about one magnetic run in fifty ended in another state."}, "notes": ["The values with spin–orbit coupling rest on a further run, with no atom moved. All the others leave it out. In our tests on four compounds of Pb, formation energies lay 0.12 eV per atom below measured enthalpies on average without the coupling, and 0.03 below with it.", "The hull is built from a list of measured and predicted phases of these elements, in the same method. Most of those were relaxed by a learned potential and then loosely by DFT, which in a few left the potential's cell as it was.", "Without spin–orbit coupling, which lowers free atoms of Tl, Pb, Bi and Po, the cohesive energy is too high.", "A label such as Pb1 counts that element's sites, in the structure's order.", "The formation energy is relative to fcc Pb, diamond Ge and solid Br₂.", "Our list of phases has no other structure of this formula, so none was compared.", "Without spin–orbit coupling, the gap in r²SCAN+rVV10 of a halide of Tl or Pb is typically about 10% too narrow."], "values": {"formation_energy_eV_per_atom": -0.883, "energy_above_hull_meV_per_atom": 49, "cohesive_energy_eV_per_atom": 2.98, "band_gap_eV": 2.15, "gap_is_direct": false, "least_direct_gap_eV": 2.32, "density_g_per_cm3": 5.5, "volume_Å3_per_atom": 33.52, "magnetic_order": "none", "formation_energy_with_spin_orbit_eV_per_atom": -0.812, "band_gap_with_spin_orbit_eV": 2.12, "least_direct_gap_with_spin_orbit_eV": 2.24, "dimensions_of_bonding": 2, "is_polar": false, "nearest_neighbours_Å": {"Ge–Br": 2.87, "Pb–Br": 3.03}, "neighbours": {"Pb1 and Pb2": "6 Br at 3.03 Å [PbBr₆ octahedron]", "Ge": "6 Br at 2.87 Å [GeBr₆ octahedron, angles 84 to 96°]", "Br1": "3 Ge at 2.87 Å", "Br2, Br3 and Br4": "3 Pb at 3.03 Å"}, "lowest_mixture_of_other_formulas": [{"formula": "PbBr2", "space_group": "Pnma", "share_of_atoms": 0.75, "formation_energy_eV_per_atom": -1.055, "structure_is_from": "the Materials Project"}, {"formula": "GeBr2", "space_group": "P2_1/c", "share_of_atoms": 0.25, "formation_energy_eV_per_atom": -0.563, "structure_is_from": "the Materials Project"}], "energy_above_that_mixture_meV_per_atom": 49}, "structure": {"cell": {"a": 4.279, "c": 76.1}, "sites": [["Pb", "3a", 0, 0, 0], ["Pb", "6c", 0, 0, 0.0853], ["Ge", "3b", 0, 0, 0.5], ["Br", "6c", 0, 0, 0.1859], ["Br", "6c", 0, 0, 0.271], ["Br", "6c", 0, 0, 0.3563], ["Br", "6c", 0, 0, 0.4415]], "relaxed_in": "r²SCAN+rVV10", "before_relaxation": {"source": "a calculated one, made by putting other elements into a structure from the Materials Project or the Crystallography Open Database and relaxing it with the learned potential PET-OMat", "space_group": "R-3m", "cell": {"a": 4.389, "c": 84.157}, "sites": [["Pb", "3a", 0, 0, 0], ["Pb", "6c", 0, 0, 0.084], ["Ge", "3b", 0, 0, 0.5], ["Br", "6c", 0, 0, 0.1838], ["Br", "6c", 0, 0, 0.2698], ["Br", "6c", 0, 0, 0.3538], ["Br", "6c", 0, 0, 0.4378]]}}, "notes_on_the_results": {"notes": ["DFT reaches this structure both by itself and after a learned potential has taken the relaxation's first steps. No distortion of lower symmetry was looked for, except any that an order of spins or orbitals brings, so the crystal may be unstable against one.", "Through its 6 Br, each Pb shares edges with 6 Pb. Through its 6 Br, Ge shares edges with 6 Ge.", "The strongest bonds, judged by their lengths, form layers, and the shortest contact between those is Br–Br at 3.88 Å.", "No moments survive from a start with parallel spins.", "The band gap is indirect, from a point near k = (0.33, 0.33, 0.71) to Γ. The least direct gap lies at Γ. Here k is in the reciprocal axes of the conventional cell."]}, "run_times": {"relaxation_and_ground_state": ["r²SCAN+rVV10 single point, 3 runs (12 atoms): from 5 s (25 k-points) to 19 s (49 k-points, spin-polarised) on 4 vCPUs, summing to 43 s.", "r²SCAN+rVV10 relaxation, 2 runs (12 atoms): 7 s (121 k-points, 2 steps) and 9 s (49 k-points, 6 steps) on 16 vCPUs (Intel Xeon).", "r²SCAN+rVV10 relaxation, 2 runs (12 atoms, 25 k-points): 8 s (2 steps) and 13 s (6 steps) on 4 vCPUs (AMD EPYC).", "r²SCAN+rVV10 single point with band energies (12 atoms, 49 k-points, bands at 30 k-points): 4 s on 16 vCPUs (Intel Xeon).", "r²SCAN+rVV10 single point with band energies, 2 runs (12 atoms, 49 k-points): 6 s (bands at 14 k-points) and 12 s (bands at 8 k-points) on 4 vCPUs.", "r²SCAN+rVV10+SOC single point with band energies (12 atoms, 25 k-points, bands at 9 k-points): 7 s on 16 vCPUs (Intel Xeon).", "Together these used 13 vCPU-minutes."]}}